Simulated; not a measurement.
{"material": "amorphous SiO₂/largely crystalline HfO₂ with an oxide layer of 75% Gd and 25% Lu", "family": "dipole layers between amorphous silica and largely crystalline hafnia", "design": {"dopant": "Gd", "codopant": "Lu", "share": 25}, "added_cations_1e14_per_cm2": {"Gd": 5.44, "Lu": 1.81}, "method": "Learned potentials made this structure. NEP89 quenched the two films, and PET-MAD relaxed them, and then, with every mass set to 25 u, melted the middle of the stack at 5000 K, held it at 3200 K for 4.5 ps, cooled it to 1400 K in 9 ps and then to 100 K, and relaxed it. r²SCAN in VASP at 420 eV (PAW, Γ point, dipole correction) then relaxed it for up to 12 steps, towards 0.12 eV/Å. Atoms tagged 0 stayed where the potentials put them, and those tagged 2 moved as one body. A threshold shift is the vacuum step of a blank, which is the same stack with a layer of HfO₂, less this stack's. The learned potential is poor for open 4f shells, so it melted Y in place of Gd, and only the DFT relaxation tells the two apart. There Gd is trivalent, with its 4f electrons held in the core, so their levels are left out of the gap. Our DFT code has no PAW file of Eu, Gd or Yb with 4f in the core, so VASP calculated these cells. The undoped ones are our DFT code's.", "check_against_measurements": "This method missed its check: for six elements, differences between mean shifts were 0.32 V off, where 0.25 was allowed and predicting no change gives 0.44. That supports a large change's direction, and not its size. The other quantities are unchecked. Measured with Gd alone, in other stacks: about −0.35 V from a cap of unknown dose, though +0.11 V without the gate's silicon overlayer (Caraveo-Frescas et al., Applied Physics Letters, 2012). No measured shift was compared for Lu.", "limits": "There is no silicon channel, gate metal or fixed charge, and the layer was put at the interface by hand. The potentials have no explicit long-range electrostatics. PET-MAD's energies favour large dipoles more than r²SCAN's do, so it probably exaggerates differences between layers. The slab's free faces can set its gap. The melt's height is fixed by an assumed volume for each oxide, which the added thickness mostly repeats.", "note": "This is one small glass. Its step scatters from glass to glass by 0.6 to 1.2 V, depending on the layer, so only the mean of many is a prediction. A state's shares are of its weight inside VASP's PAW spheres, and another division would give other shares.", "zero_of_the_shifts": "The blank only adds HfO₂ to HfO₂, which should shift nothing, yet its vacuum step lies 0.26 ± 0.05 V from that of the stack with no layer, for an unknown cause. So the zero of these shifts is unsure by about that much, and those from the blank were mostly more negative than the measured ones.", "threshold_shift_of_all_cells_V": {"mean": -0.464, "standard_error": 0.085, "cells": 128, "mean_from_the_stack_with_no_layer": -0.2}, "r2SCAN": {"vacuum_step_hafnia_less_silica_eV": -0.772, "slab_gap_eV": 4.54, "highest_filled_state_shares": {"O": 0.95, "Si": 0.0, "Hf": 0.05, "Gd": 0.0, "Lu": 0.0}, "lowest_empty_state_shares": {"O": 0.2, "Si": 0.03, "Hf": 0.63, "Gd": 0.11, "Lu": 0.03}, "threshold_shift_V": -0.798, "largest_force_left_eV_per_angstrom": 0.133, "dopants": {"Gd": {"effective_coordination_number": 5.85, "oxygen_bond_angstrom": 2.31, "share_of_its_oxygens_on_Si": 0.3, "share_of_its_oxygens_on_Hf": 0.7}, "Lu": {"effective_coordination_number": 5.9, "oxygen_bond_angstrom": 2.215, "share_of_its_oxygens_on_Si": 0.25, "share_of_its_oxygens_on_Hf": 0.67}}, "Si_O_Si_bridges": 44, "oxygens_on_one_Si": 8, "O_O_bonds": 0}, "structure_from_the_learned_potentials": {"cell_angstrom": [10.5, 10.5, 29.0], "elements": "O Si Si O O Si Si O O Si O O O O O O Si Si O O O O O Si O O O O O Si O O Si Si Si O O O O O Si O Si O O Si O Si O O O O O O Si Si Si O Si O Si O O O O O Si Si Si O O O O O O O Hf O O Hf Hf O Hf O Hf O O Hf O O O Hf O O Hf O Hf O O Hf O O O O Hf O O O Hf Hf O O O Hf O Hf O Hf O O O Hf O Hf O Hf O O O Hf O O Hf O O Hf O Hf O O O Hf O O O O O O O O O Gd Gd Lu Lu O O Gd Gd Gd Gd O O O", "tags": "01110110100100100000110011110000010110001101001101000110001101001101100012212112121121211212222111121122221221122221211121122112121112212211212211111111111111111111", "positions_angstrom": [[3.617, 1.126, 7.35], [1.34, 1.372, 10.625], [7.866, 0.543, 12.083], [8.356, 0.664, 10.5], [2.63, 7.328, 5.523], [7.017, 6.082, 11.629], [2.979, 2.217, 14.797], [6.095, 4.151, 5.76], [0.895, 2.677, 11.51], [1.507, 3.139, 6.146], [9.418, 0.23, 5.977], [2.269, 8.379, 10.013], [2.141, 4.634, 5.907], [0.182, 6.115, 5.969], [6.219, 2.974, 10.113], [10.441, 2.784, 5.814], [6.279, 2.517, 5.95], [1.749, 6.162, 6.299], [7.219, 9.412, 6.829], [8.988, 1.961, 7.9], [4.126, 1.206, 14.216], [8.906, 0.753, 13.295], [2.459, 2.173, 5.249], [8.832, 9.543, 6.93], [8.84, 3.343, 10.893], [4.916, 8.374, 11.243], [0.177, 5.2, 10.718], [3.882, 9.55, 16.151], [9.32, 8.074, 6.533], [2.61, 7.685, 8.619], [4.846, 8.746, 6.29], [6.202, 2.205, 7.549], [6.778, 5.261, 6.751], [10.264, 3.867, 11.595], [9.443, 6.507, 6.905], [0.246, 1.276, 9.484], [7.027, 1.994, 12.302], [1.699, 2.822, 7.741], [9.465, 6.393, 8.537], [7.808, 2.2, 5.499], [1.308, 8.734, 11.276], [5.878, 6.138, 10.485], [3.26, 8.761, 6.066], [10.462, 7.905, 10.733], [5.09, 1.649, 5.234], [9.194, 1.832, 6.275], [2.759, 1.664, 9.865], [5.836, 8.552, 12.61], [9.324, 9.931, 8.428], [8.41, 6.376, 10.928], [3.969, 6.852, 8.932], [2.619, 8.9, 7.544], [6.53, 4.688, 8.25], [1.308, 10.422, 11.382], [7.267, 3.237, 11.28], [3.077, 2.262, 8.377], [6.088, 8.315, 7.196], [6.265, 6.781, 6.706], [9.821, 6.5, 10.162], [1.847, 6.185, 16.269], [3.602, 1.123, 5.719], [2.528, 3.677, 14.314], [8.343, 5.433, 6.406], [1.749, 6.509, 7.907], [6.722, 7.178, 12.763], [1.833, 8.349, 12.726], [5.746, 3.326, 8.627], [9.257, 0.882, 9.128], [5.147, 7.454, 9.898], [5.972, 8.356, 8.829], [3.092, 10.142, 5.216], [4.138, 3.494, 8.477], [9.915, 2.69, 15.604], [0.3, 7.855, 21.76], [0.349, 9.606, 23.715], [1.333, 7.801, 18.187], [1.715, 9.605, 22.24], [4.195, 2.67, 19.875], [1.734, 1.168, 14.858], [6.964, 2.598, 22.259], [0.093, 0.826, 19.626], [5.552, 0.853, 21.77], [5.285, 0.825, 19.707], [1.481, 2.526, 20.056], [9.555, 4.349, 23.351], [6.628, 7.891, 18.079], [8.407, 9.602, 23.78], [5.353, 4.433, 19.683], [9.158, 4.142, 18.012], [8.075, 4.348, 21.972], [6.602, 0.966, 18.136], [6.964, 6.099, 22.258], [3.15, 9.603, 23.775], [8.409, 6.102, 23.78], [1.714, 2.604, 22.238], [0.866, 9.25, 15.581], [10.448, 7.923, 19.688], [3.614, 2.562, 16.308], [6.734, 2.639, 20.125], [6.967, 9.6, 22.254], [1.392, 9.669, 20.074], [9.137, 0.841, 17.86], [5.594, 2.598, 23.731], [5.548, 4.348, 21.772], [1.713, 6.105, 22.24], [2.83, 7.855, 21.956], [4.091, 6.1, 19.882], [8.078, 7.85, 21.967], [9.554, 7.851, 23.35], [0.002, 4.365, 19.579], [6.643, 6.064, 20.101], [5.549, 7.844, 21.772], [8.408, 2.598, 23.784], [9.556, 0.852, 23.349], [5.594, 6.097, 23.731], [7.813, 9.655, 18.258], [0.298, 4.354, 21.759], [2.802, 2.627, 18.401], [4.076, 7.566, 17.818], [9.601, 6.072, 15.855], [0.351, 2.604, 23.716], [7.976, 2.59, 18.48], [1.335, 0.987, 17.916], [4.297, 4.352, 23.352], [5.593, 9.601, 23.721], [0.342, 7.536, 16.39], [9.346, 9.631, 19.762], [2.832, 0.852, 21.954], [1.422, 4.248, 18.099], [4.297, 7.851, 23.352], [6.717, 9.658, 16.298], [3.96, 4.448, 18.011], [5.319, 7.731, 19.662], [2.828, 4.357, 21.956], [0.35, 6.102, 23.717], [5.427, 8.122, 16.215], [0.303, 0.858, 21.758], [4.298, 0.851, 23.351], [4.01, 0.926, 18.109], [6.743, 9.649, 20.044], [8.081, 0.851, 21.964], [2.621, 6.034, 18.339], [3.151, 2.604, 23.767], [3.151, 6.105, 23.772], [9.288, 8.181, 17.652], [4.258, 9.498, 19.79], [6.116, 6.245, 15.965], [6.958, 4.548, 12.224], [6.58, 2.629, 15.565], [9.426, 2.526, 19.903], [6.848, 9.806, 12.306], [2.767, 9.703, 14.209], [8.327, 2.707, 14.191], [0.108, 0.766, 16.131], [5.304, 0.872, 16.154], [9.452, 6.188, 19.496], [6.562, 4.172, 17.996], [0.625, 4.476, 15.172], [8.065, 6.055, 17.639], [5.259, 4.272, 16.184], [2.803, 9.575, 18.181], [9.946, 4.133, 13.172], [1.431, 6.04, 20.06], [4.987, 8.682, 13.982]]}, "structure_after_r2SCAN": {"cell_angstrom": [10.5, 10.5, 29.0], "elements": "O Si Si O O Si Si O O Si O O O O O O Si Si O O O O O Si O O O O O Si O O Si Si Si O O O O O Si O Si O O Si O Si O O O O O O Si Si Si O Si O Si O O O O O Si Si Si O O O O O O O Hf O O Hf Hf O Hf O Hf O O Hf O O O Hf O O Hf O Hf O O Hf O O O O Hf O O O Hf Hf O O O Hf O Hf O Hf O O O Hf O Hf O Hf O O O Hf O O Hf O O Hf O Hf O O O Hf O O O O O O O O O Gd Gd Lu Lu O O Gd Gd Gd Gd O O O", "tags": "01110110100100100000110011110000010110001101001101000110001101001101100012212112121121211212222111121122221221122221211121122112121112212211212211111111111111111111", "positions_angstrom": [[3.617, 1.126, 7.35], [1.387, 1.344, 10.589], [7.998, 0.552, 12.105], [8.538, 0.68, 10.544], [2.63, 7.328, 5.523], [7.053, 6.057, 11.589], [2.983, 2.39, 14.322], [6.095, 4.151, 5.76], [0.897, 2.669, 11.398], [1.507, 3.139, 6.146], [9.418, 0.23, 5.977], [2.247, 8.387, 9.992], [2.141, 4.634, 5.907], [0.182, 6.115, 5.969], [6.226, 2.947, 10.096], [10.441, 2.784, 5.814], [6.279, 2.517, 5.95], [1.749, 6.162, 6.299], [7.219, 9.412, 6.829], [8.988, 1.961, 7.9], [4.138, 1.364, 13.78], [8.979, 0.815, 13.368], [2.459, 2.173, 5.249], [8.832, 9.543, 6.93], [8.876, 3.365, 10.805], [4.957, 8.394, 11.168], [0.259, 5.212, 10.575], [3.905, 9.779, 15.744], [9.32, 8.074, 6.533], [2.61, 7.685, 8.619], [4.846, 8.746, 6.29], [6.202, 2.205, 7.549], [6.778, 5.261, 6.751], [10.324, 3.906, 11.468], [9.443, 6.507, 6.905], [0.362, 1.163, 9.393], [7.106, 1.966, 12.229], [1.699, 2.822, 7.741], [9.465, 6.393, 8.537], [7.808, 2.2, 5.499], [1.266, 8.707, 11.236], [5.9, 6.116, 10.459], [3.26, 8.761, 6.066], [10.412, 7.937, 10.667], [5.09, 1.649, 5.234], [9.194, 1.832, 6.275], [2.819, 1.64, 9.863], [5.932, 8.58, 12.476], [9.324, 9.931, 8.428], [8.456, 6.302, 10.906], [3.969, 6.852, 8.932], [2.619, 8.9, 7.544], [6.53, 4.688, 8.25], [1.373, 10.414, 11.417], [7.313, 3.216, 11.216], [3.077, 2.262, 8.377], [6.088, 8.315, 7.196], [6.265, 6.781, 6.706], [9.842, 6.499, 10.125], [1.903, 6.423, 15.83], [3.602, 1.123, 5.719], [2.66, 3.894, 13.866], [8.343, 5.433, 6.406], [1.749, 6.509, 7.907], [6.787, 7.195, 12.682], [1.762, 8.239, 12.659], [5.746, 3.326, 8.627], [9.328, 0.881, 9.115], [5.165, 7.428, 9.871], [5.972, 8.356, 8.829], [3.092, 10.142, 5.216], [4.138, 3.494, 8.477], [9.916, 2.856, 15.392], [0.278, 8.017, 21.227], [0.327, 9.768, 23.182], [1.273, 7.923, 17.734], [1.693, 9.766, 21.707], [4.165, 2.843, 19.384], [1.682, 1.4, 14.354], [6.942, 2.759, 21.725], [0.042, 1.0, 19.11], [5.53, 1.014, 21.237], [5.255, 0.993, 19.212], [1.441, 2.718, 19.538], [9.533, 4.51, 22.817], [6.591, 8.102, 17.621], [8.385, 9.764, 23.247], [5.315, 4.59, 19.175], [9.092, 4.334, 17.566], [8.053, 4.509, 21.438], [6.564, 1.135, 17.657], [6.941, 6.26, 21.725], [3.128, 9.764, 23.241], [8.387, 6.263, 23.247], [1.692, 2.765, 21.704], [0.945, 9.447, 15.227], [10.39, 8.12, 19.198], [3.534, 2.686, 15.87], [6.712, 2.808, 19.609], [6.945, 9.761, 21.721], [1.334, 9.833, 19.571], [9.091, 0.992, 17.349], [5.571, 2.759, 23.198], [5.526, 4.509, 21.239], [1.691, 6.266, 21.707], [2.808, 8.016, 21.423], [4.073, 6.261, 19.395], [8.056, 8.011, 21.434], [9.532, 8.012, 22.817], [-0.027, 4.523, 19.067], [6.621, 6.228, 19.568], [5.527, 8.005, 21.238], [8.386, 2.759, 23.25], [9.534, 1.013, 22.816], [5.572, 6.258, 23.198], [7.78, 9.842, 17.772], [0.276, 4.515, 21.225], [2.766, 2.782, 17.922], [4.03, 7.72, 17.357], [9.647, 6.204, 15.452], [0.329, 2.765, 23.182], [7.931, 2.761, 17.968], [1.283, 1.166, 17.423], [4.275, 4.513, 22.819], [5.571, 9.762, 23.188], [0.338, 7.709, 15.931], [9.304, 9.818, 19.267], [2.81, 1.014, 21.421], [1.354, 4.407, 17.52], [4.275, 8.012, 22.819], [6.694, 9.852, 15.844], [3.893, 4.605, 17.536], [5.279, 7.894, 19.175], [2.806, 4.518, 21.423], [0.328, 6.263, 23.183], [5.404, 8.307, 15.826], [0.281, 1.019, 21.225], [4.276, 1.012, 22.818], [3.969, 1.108, 17.657], [6.722, 9.835, 19.55], [8.058, 1.012, 21.43], [2.599, 6.203, 17.874], [3.129, 2.765, 23.234], [3.129, 6.266, 23.238], [9.26, 8.384, 17.15], [4.243, 9.662, 19.283], [6.092, 6.439, 15.539], [7.003, 4.519, 12.191], [6.53, 2.803, 15.264], [9.393, 2.679, 19.372], [6.997, 9.788, 12.224], [2.754, 9.871, 13.83], [8.332, 2.974, 14.022], [0.054, 0.899, 15.616], [5.265, 1.045, 15.77], [9.454, 6.37, 19.027], [6.496, 4.337, 17.504], [0.752, 4.595, 14.995], [8.003, 6.242, 17.205], [5.141, 4.476, 15.667], [2.728, 9.741, 17.688], [10.019, 4.261, 13.005], [1.426, 6.136, 19.555], [4.992, 8.741, 13.757]]}, "run_times": ["melt and quench of 2 cells with the learned potential PET-MAD, 64 runs (164 atoms): 1,991 to 5,593 s each on 4 vCPUs (AMD EPYC, Intel Xeon).", "r²SCAN relaxation in VASP, 128 runs (164 atoms): 2,190 to 6,919 s each on 16 vCPUs (AMD EPYC, Intel Xeon).", "a step, with no result as it stopped with an error, 8 runs: 3,705 to 4,633 s each on 16 vCPUs (AMD EPYC, Intel Xeon)."]}